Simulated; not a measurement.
{"formula": "Fe2CoGaC", "space_group": "C2/m", "property": "orbital make-up of the electronic states", "method": {"name": "r²SCAN, with Löwdin's projections of the states", "program": "our DFT code", "known_error": "In our tests on 61 crystals, our DFT code and VASP agreed within 0.05 eV on a centre and 1 point on a share nine times in ten, but another choice of orbitals often changes a share by 10 to 60% of itself, and typically moves a centre by 0.1 eV, or by 0.3 for an early metal's d and 0.7 for a metal's p."}, "notes": ["Our DFT code projects the states on free atoms' orbitals, made orthogonal by Löwdin's method, and our own script averages over energy, so counts and shares are approximate.", "A shell's centre is the mean energy of the middle 80% of its filled states, over all its element's atoms, and its marks are the means around their 10% and 90% points. Its count includes its share of the bonds, so a formally empty shell has one too.", "Energies are from the Fermi level, and states are counted down to −12 eV, or −17 for Ga 4s, Ga 4p and C 2p. A shell may have gaps between its marks, so its centre is a mean and needn't be a level. Weight in a distant band can pull a mark far out, and the centre too.", "Densities of states are of both spins, and are converged to about 5%, except beside narrow peaks and in dips. Those at the Fermi level are averaged over about 0.1 eV, so beside a steep edge they take in its tail.", "The rest of the states lies in shells that aren't named, such as most elements' outer s, or in no orbital, as between the atoms. Most metals' empty p shells aren't projected on, so their neighbours' counts and shares take in part of that weight.", "The remaining notes are on the crystal's structure and ground state.", "r²SCAN puts the magnetic metals Cr, Fe and Co too low in energy beside many of their compounds, so one that has been made can seem unstable, most of all where that element is among its competing phases.", "r²SCAN can give a metal moments that are too large, or that the real one lacks, and can choose the wrong order."], "caution": "The crystal's structure or ground state is in some doubt; see the notes after the results.", "values": {"filled_shells": {"Fe 3d": {"electrons_per_atom": 6.6, "centre_eV": -2.9, "lower_mark_eV": -5.6, "upper_mark_eV": -0.8}, "Co 3d": {"electrons_per_atom": 7.7, "centre_eV": -2.3, "lower_mark_eV": -5.0, "upper_mark_eV": -0.6}, "Ga 4s": {"electrons_per_atom": 1.3, "centre_eV": -7.59, "lower_mark_eV": -9.0, "upper_mark_eV": -3.7}, "Ga 4p": {"electrons_per_atom": 2.6, "centre_eV": -3.8, "lower_mark_eV": -7.5, "upper_mark_eV": -1.2}, "C 2p": {"electrons_per_atom": 3.5, "centre_eV": -5.62, "lower_mark_eV": -7.8, "upper_mark_eV": -2.5}}, "states_at_the_fermi_level_per_eV_per_atom": 0.5, "mean_states_per_eV_per_atom_in_ranges_from_the_fermi_level": {"−1.5 to 0 eV": 0.81, "−0.3 to 0 eV": 0.62, "0 to 0.3 eV": 0.4, "0 to 1.5 eV": 0.63}, "shares_at_the_fermi_level_percent": {"Fe 3d": 44, "Co 3d": 41, "Ga 4p": 5, "C 2p": 4, "Ga 4s": 1, "the rest": 4}, "states_at_the_fermi_level_per_eV_per_atom_of_its_element": {"Fe 3d": 0.55, "Co 3d": 1.04, "Ga 4s": 0.022, "Ga 4p": 0.13, "C 2p": 0.11}}, "structure": {"cell": {"a": 5.564, "b": 5.226, "c": 3.78, "beta": 91.55}, "sites": [["Fe", "4e", 0.25, 0.25, 0], ["Co", "2c", 0, 0, 0.5], ["Ga", "2d", 0, 0.5, 0.5], ["C", "2a", 0, 0, 0]], "relaxed_in": "r²SCAN", "starting_structure": "a calculated one from the Alexandria database"}, "ground_state": {"method": "r²SCAN", "program": "our DFT code", "energy_above_hull_meV_per_atom": 202, "magnetic_order": "antiferromagnetic"}, "notes_on_the_results": {"notes": ["Within 1.5 eV of the Fermi level the density of states, per eV and atom and averaged over about 0.1 eV, is highest (1.30) at −1.30 eV. Within 1.5 eV of the Fermi level it is lowest (0.39) at +0.15 eV.", "The remaining notes are on the crystal's structure and ground state.", "The crystal's relaxation began in space group P4/mmm with 5 atoms in the primitive cell, and didn't keep that symmetry.", "Against the structure on which the magnetic orders were first compared, the lowest one's relaxation strains the crystal by up to 4.3%."]}, "run_times": {"this_property": ["Our DFT code, r²SCAN single point with density of states (10 atoms, 8×8×8 k-mesh, 15×15×15 k-mesh for the density of states, spin-polarised): 59 s on 16 vCPUs (AMD EPYC)."]}}